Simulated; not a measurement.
{"formula": "Mn5Co8Ga3", "space_group": "R-3m", "property": "relaxed structure and formation energy", "method": {"name": "r²SCAN", "program": "dft", "known_error": "On magnetic metals in our tests, it missed measured formation enthalpies by 0.08 eV per atom and volumes by 2% on average. Its competing phases and elements may have used any of our builds. Put on one zero, their energies agreed within 0.13 meV per atom in nine of ten, but about one magnetic run in fifty ended in another state."}, "notes": ["A learned potential took the relaxation's first steps, and DFT finished it. No distortion of lower symmetry was looked for, except any that an order of spins or orbitals brings, so the crystal may be unstable against one.", "The hull is built from a list of measured and predicted phases of these elements, in the same method. Most of those were relaxed by a learned potential and then loosely by DFT, which in a few left the potential's cell as it was.", "In our tests the cohesive energies of 22 transition metals missed by 0.4 eV per atom on average, and a compound carries its elements' errors in proportion.", "The states at the Fermi level are averaged over about 0.1 eV.", "A label such as Mn1 counts that element's sites, in the structure's order.", "The formation energy is relative to antiferromagnetic δ-Mn (lower in r²SCAN than its usual form), ferromagnetic fcc Co (lower in r²SCAN than its usual form) and α-Ga.", "Our list of phases has no other structure of this formula, so none was compared.", "r²SCAN puts the magnetic metals Cr, Fe and Co too low in energy beside many of their compounds, so one that has been made can seem unstable, most of all where that element is among its competing phases. In our tests, the formation energies of CoSb, Co₂P, Zr₂Co, HfCo₂, FeGe, FeSi and Cr₃Si lay about 0.1 to 0.2 eV per atom above measured ones, but those of Pt's alloys with Cr or Fe (CrPt₃, FePt, FePt₃ and Fe₃Pt) lay about as far below.", "r²SCAN can give a metal moments that are too large, or that the real one lacks, and can choose the wrong order."], "structure": {"cell": {"a": 4.044, "c": 39.657}, "sites": [["Mn", "3a", 0, 0, 0], ["Mn", "6c", 0, 0, 0.1264], ["Mn", "6c", 0, 0, 0.374], ["Co", "6c", 0, 0, 0.0634], ["Co", "6c", 0, 0, 0.1879], ["Co", "6c", 0, 0, 0.3124], ["Co", "6c", 0, 0, 0.4367], ["Ga", "3b", 0, 0, 0.5], ["Ga", "6c", 0, 0, 0.25]], "relaxed_in": "r²SCAN", "before_relaxation": {"source": "a guess, made by putting other elements into another crystal's structure, and relaxing or resizing it with learned potentials", "space_group": "R-3m", "cell": {"a": 4.023, "c": 39.424}, "sites": [["Mn", "3a", 0, 0, 0], ["Mn", "6c", 0, 0, 0.1251], ["Mn", "6c", 0, 0, 0.3753], ["Co", "6c", 0, 0, 0.062], ["Co", "6c", 0, 0, 0.1874], ["Co", "6c", 0, 0, 0.313], ["Co", "6c", 0, 0, 0.4378], ["Ga", "3b", 0, 0, 0.5], ["Ga", "6c", 0, 0, 0.25]]}}, "values": {"formation_energy_eV_per_atom": -0.202, "energy_above_hull_meV_per_atom": 14, "cohesive_energy_eV_per_atom": 4.11, "band_gap_eV": 0.0, "states_at_fermi_level_per_eV_per_atom": 0.42, "unenhanced_sommerfeld_coefficient_mJ_per_K2_per_mol_of_atoms": 0.98, "density_g_per_cm3": 8.47, "volume_Å3_per_atom": 11.7, "magnetic_order": "ferrimagnetic", "kind_of_order_is_decided_in_this_method": true, "net_moment_μB_per_formula_unit": 4.26, "dimensions_of_bonding": 3, "is_polar": false, "nearest_neighbours_Å": {"Mn–Co": 2.44, "Co–Ga": 2.46}, "neighbours": {"Mn1": "8 Co (6 at 2.48 and 2 at 2.51 Å) and 6 Mn at 2.84 Å", "Mn2": "8 Co at 2.44 to 2.51 Å and 6 Ga (3 at 2.83 and 3 at 2.89 Å)", "Mn3": "8 Co at 2.44 to 2.50 Å, 3 Mn at 2.84 Å and 3 Ga at 2.88 Å", "Co1": "3 Ga at 2.47 Å, 5 Mn (4 at 2.50 and 1 at 2.51 Å) and 6 Co (3 at 2.82 and 3 at 2.88 Å)", "Co2": "4 Mn (1 at 2.44 and 3 at 2.45 Å), 4 Ga (1 at 2.46 and 3 at 2.48 Å) and 6 Co (3 at 2.87 and 3 at 2.88 Å)", "Co3": "7 Mn (1 at 2.44, 3 at 2.46 and 3 at 2.48 Å), 1 Ga at 2.47 Å and 6 Co (3 at 2.87 and 3 at 2.88 Å)", "Co4": "4 Ga (3 at 2.47 and 1 at 2.51 Å), 4 Mn (1 at 2.49 and 3 at 2.51 Å) and 6 Co (3 at 2.82 and 3 at 2.87 Å)", "Ga1 and Ga2": "8 Co at 2.46 to 2.51 Å and 6 Mn at 2.83 to 2.89 Å"}, "lowest_mixture_of_other_formulas": [{"formula": "Mn4Co11Ga5", "space_group": "R-3m", "share_of_atoms": 0.75, "formation_energy_eV_per_atom": -0.213, "structure_is_by_analogy": true}, {"formula": "Mn2Co", "space_group": "I4/mmm", "share_of_atoms": 0.237, "formation_energy_eV_per_atom": -0.227, "structure_is_from": "our own calculations"}, {"formula": "MnCo2", "space_group": "Cmmm", "share_of_atoms": 0.013, "formation_energy_eV_per_atom": -0.151, "structure_is_from": "our own calculations"}], "energy_above_that_mixture_meV_per_atom": 14}, "notes_on_the_results": {"notes": ["The relaxed crystal is itself among the listed phases, one built by analogy with a form of Mn₄Co₈Ga₃Ge.", "Against the structure on which the magnetic orders were first compared, the lowest one's relaxation shifts atoms by up to 0.06 Å."]}, "run_times": {"relaxation_and_ground_state": ["The learned potential PET-OMat, first guess at the structure, which DFT may not use (16 atoms): 12 s on 4 vCPUs (AMD EPYC).", "r²SCAN single point, 50 runs (16 atoms, spin-polarised): from 17 s (64 k-points) to 53 s (196 k-points, light settings) on 4 vCPUs (AMD EPYC), summing to 30 min.", "r²SCAN single point, 21 runs (spin-polarised): from 12 s (32 atoms, 100 k-points, light settings) to 79 s (64 atoms, 100 k-points, light settings) on 16 vCPUs (AMD EPYC), summing to 7.7 min.", "r²SCAN relaxation, 5 runs (spin-polarised): from 21 s (16 atoms, 256 k-points, 5 steps) to 4.5 min (64 atoms, 60 k-points, 7 steps) on 16 vCPUs (AMD EPYC), summing to 6.0 min.", "r²SCAN single point with band energies (16 atoms, 722 k-points, bands at 111 k-points, spin-polarised): 37 s on 16 vCPUs (AMD EPYC).", "Together these used 5.9 vCPU-hours."]}}